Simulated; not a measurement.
{"formula": "KNaSO4", "space_group": "P3m1", "property": "elastic stiffness", "method": {"name": "r²SCAN, from the stresses under strains of about 1% with the atoms relaxed, at 0 K", "program": "dft", "known_error": "In our tests of r²SCAN on semiconductors and insulators without moments, the bulk modulus was typically 6% from the measured one (167 crystals), and the shear modulus 4%, mostly too high (57)."}, "notes": ["The constants are the independent ones, in Voigt's notation, with x along a and y in the plane of a and b.", "The first three moduli are a polycrystal's, as Hill's means of Reuss's and Voigt's bounds, and they give the sound speeds and the Debye temperature. The hydrostatic bulk modulus is a single crystal's, in the limit of zero pressure. The minimum conductivity is Cahill's estimate of what vibrations alone would carry in the same solid fully disordered, at high temperature, and isn't the crystal's.", "An elastically stable crystal can still have unstable vibrations.", "The remaining notes are on the crystal's structure and ground state.", "The gap in r²SCAN is typically 20 to 30% too narrow, by our tests."], "structure": {"cell": {"a": 5.581, "c": 7.16}, "sites": [["K", "1a", 0, 0, 0], ["K", "1b", "1/3", "2/3", 0.3328], ["Na", "1a", 0, 0, 0.4988], ["Na", "1c", "2/3", "1/3", 0.7011], ["S", "1b", "1/3", "2/3", 0.7718], ["S", "1c", "2/3", "1/3", 0.2258], ["O", "1b", "1/3", "2/3", 0.9756], ["O", "1c", "2/3", "1/3", 0.0205], ["O", "3d", 0.1891, 0.8109, 0.6981], ["O", "3d", 0.8107, 0.1893, 0.2984]], "relaxed_in": "r²SCAN", "starting_structure": "a calculated one from the Materials Project"}, "values": {"bulk_modulus_GPa": 40.3, "shear_modulus_GPa": 20.9, "young_modulus_GPa": 53.5, "poisson_ratio": 0.28, "elastically_stable": true, "elastic_constants_GPa": {"C11": 68.6, "C12": 33.5, "C13": 21.9, "C33": 71.4, "C44": 23.1, "C14": -3.8}, "density_g_per_cm3": 2.72, "hydrostatic_bulk_modulus_GPa": 40.3, "bulk_modulus_bounds_GPa": [40.3, 40.3], "shear_modulus_bounds_GPa": [20.3, 21.5], "universal_anisotropy_index": 0.3, "bulk_over_shear_modulus": 1.93, "young_moduli_along_x_y_z_GPa": [49.0, 49.0, 62.0], "linear_compressibilities_along_x_y_z_per_TPa": [7.82, 7.82, 9.21], "longitudinal_sound_speed_km_per_s": 5.01, "transverse_sound_speed_km_per_s": 2.77, "mean_sound_speed_km_per_s": 3.09, "debye_temperature_K": 383, "minimum_lattice_thermal_conductivity_W_per_m_K": 1.0}, "ground_state": {"method": "r²SCAN", "program": "dft", "energy_above_hull_meV_per_atom": 14, "magnetic_order": "none"}, "run_times": {"this_property": ["r²SCAN relaxation in a fixed cell for the elastic constants, 4 runs (14 atoms, 108 k-points): from 20 s to 23 s (both of those: 7 steps) on 16 vCPUs (AMD EPYC), summing to 88 s.", "r²SCAN relaxation in a fixed cell for the elastic constants (14 atoms, 108 k-points, 2 steps): 18 s on 4 vCPUs (AMD EPYC).", "Together these used 25 vCPU-minutes."]}}